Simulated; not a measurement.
{"formula": "CrMnRhZn", "space_group": "F-43m", "property": "orbital make-up of the electronic states", "method": {"name": "r²SCAN, with Löwdin's projections of the states", "program": "our DFT code", "known_error": "In our tests on 61 crystals, our DFT code and VASP agreed within 0.05 eV on a centre and 1 point on a share nine times in ten, but another choice of orbitals often changes a share by 10 to 60% of itself, and typically moves a centre by 0.1 eV, or by 0.3 for an early metal's d and 0.7 for a metal's p."}, "notes": ["Our DFT code projects the states on free atoms' orbitals, made orthogonal by Löwdin's method, and our own script averages over energy, so counts and shares are approximate.", "A shell's centre is the mean energy of the middle 80% of its filled states, over all its element's atoms, and its marks are the means around their 10% and 90% points. Its count includes its share of the bonds, so a formally empty shell has one too.", "In our tests against measurement (in arXiv:1505.05245 and arXiv:2007.11150), r²SCAN put the d states of Zn and Cd 1.6 to 3.2 eV too high.", "Energies are from the Fermi level, and states are counted down to −12 eV, or −17 for Cr 3d and Zn 3d. A shell may have gaps between its marks, so its centre is a mean and needn't be a level. Weight in a distant band can pull a mark far out, and the centre too.", "Densities of states are of both spins, and are converged to about 5%, except beside narrow peaks and in dips. Those at the Fermi level are averaged over about 0.1 eV, so beside a steep edge they take in its tail.", "The rest of the states lies in shells that aren't named, such as most elements' outer s, or in no orbital, as between the atoms. Most metals' empty p shells aren't projected on, so their neighbours' counts and shares take in part of that weight.", "The remaining notes are on the crystal's structure and ground state.", "r²SCAN puts the magnetic metals Cr, Fe and Co too low in energy beside many of their compounds, so one that has been made can seem unstable, most of all where that element is among its competing phases.", "r²SCAN can give a metal moments that are too large, or that the real one lacks, and can choose the wrong order."], "values": {"filled_shells": {"Cr 3d": {"electrons_per_atom": 5.0, "centre_eV": -2.3, "lower_mark_eV": -4.3, "upper_mark_eV": -1.1}, "Mn 3d": {"electrons_per_atom": 5.6, "centre_eV": -2.92, "lower_mark_eV": -4.3, "upper_mark_eV": -1.2}, "Rh 4d": {"electrons_per_atom": 8.6, "centre_eV": -2.61, "lower_mark_eV": -4.6, "upper_mark_eV": -1.1}, "Zn 3d": {"electrons_per_atom": 10.0, "centre_eV": -7.25, "lower_mark_eV": -7.4, "upper_mark_eV": -6.8}}, "states_at_the_fermi_level_per_eV_per_atom": 0.35, "mean_states_per_eV_per_atom_in_ranges_from_the_fermi_level": {"−1.5 to 0 eV": 0.83, "−0.3 to 0 eV": 0.37, "0 to 0.3 eV": 0.34, "0 to 1.5 eV": 0.51}, "shares_at_the_fermi_level_percent": {"Rh 4d": 24, "Cr 3d": 22, "Mn 3d": 15, "Zn 3d": 1, "the rest": 38}, "states_at_the_fermi_level_per_eV_per_atom_of_its_element": {"Cr 3d": 0.32, "Mn 3d": 0.21, "Rh 4d": 0.34, "Zn 3d": 0.008}}, "structure": {"cell": {"a": 6.053}, "sites": [["Cr", "4a", 0, 0, 0], ["Mn", "4c", 0.25, 0.25, 0.25], ["Rh", "4b", 0.5, 0.5, 0.5], ["Zn", "4d", 0.75, 0.75, 0.75]], "relaxed_in": "r²SCAN", "starting_structure": "a calculated one from the Alexandria database"}, "ground_state": {"method": "r²SCAN", "program": "our DFT code", "energy_above_hull_meV_per_atom": 25, "magnetic_order": "ferrimagnetic"}, "notes_on_the_results": {"notes": ["Within 1.5 eV of the Fermi level the density of states, per eV and atom and averaged over about 0.1 eV, is highest (2.13) at −1.30 eV. It stays above half of that from −1.78 to −1.12 eV, which reaches beyond those 1.5 eV. Within 1.5 eV of the Fermi level it is lowest (0.34) at +0.20 eV."]}, "run_times": {"this_property": ["Our DFT code, r²SCAN single point with density of states (4 atoms, 10×10×10 k-mesh, 19×19×19 k-mesh for the density of states, spin-polarised): 77 s on 4 vCPUs (Intel Xeon)."]}}